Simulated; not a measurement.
{"formula": "Ca4BiSe2", "space_group": "Cmcm", "property": "relaxed structure and formation energy", "method": {"name": "r²SCAN+rVV10", "program": "dft", "known_error": "On compounds with a large volume per atom in our tests, it missed measured formation enthalpies by 0.06 eV per atom and volumes by 1.7% on average. Its competing phases and elements may have used any of our builds. Put on one zero, their energies agreed within 0.13 meV per atom in nine of ten, but about one magnetic run in fifty ended in another state."}, "notes": ["A learned potential took the relaxation's first steps, and DFT finished it. No distortion of lower symmetry was looked for, except any that an order of spins or orbitals brings, so the crystal may be unstable against one.", "The values with spin–orbit coupling rest on a further run, with no atom moved and the spins started along c. All the others leave it out.", "Without spin–orbit coupling, which lowers free atoms of Tl, Pb, Bi and Po, the cohesive energy is too high.", "A label such as Ca1 counts that element's sites, in the structure's order.", "The formation energy is relative to fcc Ca, rhombohedral Bi and trigonal Se.", "Our list of phases has no other structure of this formula, so none was compared.", "Its gap is called direct or indirect in the zone of the magnetic cell, which is twice as large as the crystal's primitive cell and folds its bands.", "Without spin–orbit coupling, the gap in r²SCAN+rVV10 of a compound of Pb, Bi or Po can be far wider than the real one, as it is in PbTe and Bi₂Te₃.", "r²SCAN+rVV10 can choose the wrong magnetic order, or give one to a crystal that really has none."], "caution": "Some of these results are doubtful; see the notes after them.", "values": {"formation_energy_eV_per_atom": -1.661, "energy_above_hull_meV_per_atom": 76, "cohesive_energy_eV_per_atom": 4.06, "band_gap_eV": 0.47, "gap_is_direct": false, "least_direct_gap_eV": 0.63, "density_g_per_cm3": 4.21, "volume_Å3_per_atom": 29.69, "magnetic_order": "antiferromagnetic", "kind_of_order_is_decided_in_this_method": true, "net_moment_μB_per_formula_unit": 0.0, "formation_energy_with_spin_orbit_eV_per_atom": -1.652, "band_gap_with_spin_orbit_eV": 0.4, "dimensions_of_bonding": 3, "is_polar": false, "nearest_neighbours_Å": {"Ca–Se": 2.86, "Ca–Bi": 3.18}, "neighbours": {"Ca1": "4 Se at 2.94 Å and 2 Bi at 3.81 Å [CaSe₄ square, angles 85 to 95°]", "Ca2": "2 Se at 2.90 Å and 2 Bi at 3.18 Å [CaSe₂Bi₂, with angles of 86, 105 and 140°]", "Ca3": "3 Se (1 at 2.86 and 2 at 3.00 Å) and 2 Bi at 3.25 Å", "Bi": "8 Ca (2 at 3.18, 4 at 3.25 and 2 at 3.81 Å) [1 more Ca at 4.52 Å]", "Se": "6 Ca at 2.86 to 3.00 Å [SeCa₆ octahedron, angles 85 to 95°]"}, "shortest_distances_of_other_pairs_Å": {"Ca–Ca": 3.53}, "lowest_mixture_of_other_formulas": [{"formula": "CaSe", "space_group": "Fm-3m", "share_of_atoms": 0.571, "formation_energy_eV_per_atom": -2.337, "structure_is_from": "the Materials Project"}, {"formula": "Ca2Bi", "space_group": "I4/mmm", "share_of_atoms": 0.429, "formation_energy_eV_per_atom": -0.938, "structure_is_from": "the Materials Project"}], "energy_above_that_mixture_meV_per_atom": 76}, "structure": {"cell": {"a": 4.323, "b": 13.702, "c": 14.032}, "sites": [["Ca", "4a", 0, 0, 0], ["Ca", "4c", 0, 0.4394, 0.25], ["Ca", "8f", 0, 0.2687, 0.6244], ["Bi", "4c", 0, 0.1092, 0.25], ["Se", "8f", 0, 0.3662, 0.0562]], "relaxed_in": "r²SCAN+rVV10", "before_relaxation": {"source": "a calculated one from the Alexandria database", "space_group": "Cmcm", "cell": {"a": 4.367, "b": 13.799, "c": 14.177}, "sites": [["Ca", "4a", 0, 0, 0], ["Ca", "4c", 0, 0.4397, 0.25], ["Ca", "8f", 0, 0.2688, 0.6235], ["Bi", "4c", 0, 0.11, 0.25], ["Se", "8f", 0, 0.3664, 0.0566]]}}, "notes_on_the_results": {"notes": ["The hull is built from a list of measured and predicted phases of these elements, in the same method. Most of those were relaxed by a learned potential and then loosely by DFT, which in a few left the potential's cell as it was. Unlike the crystal, the competing phases and elements weren't searched for opposed orders of spins that no one atom holds, which could lower some of them.", "Through its 4 Se, Ca1 shares edges with 4 Ca, and corners with 12 Ca (Ca–Se–Ca 92 to 177°). Through its 2 Se, Ca2 shares corners with 10 Ca (Ca–Se–Ca 85 to 172°). Through its 3 Se, Ca3 shares edges with 3 Ca, and corners with 9 Ca (Ca–Se–Ca 85 to 177°). That count leaves out Bi.", "Each spin is spread over several atoms or lies between them. The spin density's absolute value adds up to 0.87 μB per formula unit, and the moments within atomic spheres, without their signs, to 0.18. The state that counts as parallel spins has a net moment of 0.99 μB per formula unit.", "Spin–orbit coupling changes the gap by at most a third, and on average narrows the direct gaps by under a third of the least one, so the bands are taken not to be inverted by it. Its band edges weren't searched for again with spin–orbit coupling, so its gap with that may be too wide.", "Another opposed order of its spins, which wasn't relaxed, may lie as low, and would have somewhat different moments and bands."]}, "run_times": {"relaxation_and_ground_state": ["The learned potential PET-MAD, first guess at the structure, which DFT may not use (14 atoms): 11 s on 4 vCPUs (Intel Xeon).", "r²SCAN+rVV10 single point (14 atoms, 24 k-points, spin-polarised): 38 s on 4 vCPUs (Intel Xeon).", "r²SCAN+rVV10 single point, 12 runs: from 7 s (14 atoms, 108 k-points, light settings) to 27 s (28 atoms, 90 k-points, spin-polarised, light settings) on 16 vCPUs, summing to 3.0 min.", "r²SCAN+rVV10 relaxation, 2 runs (14 atoms, 96 k-points): 20 s (5 steps) and 31 s (spin-polarised, 4 steps) on 16 vCPUs (Intel Xeon).", "r²SCAN+rVV10 single point, 22 runs (spin-polarised): from 22 s (14 atoms, 48 k-points, light settings) to 6.4 min (28 atoms, 120 k-points) on 4 vCPUs (Intel Xeon), summing to 44 min.", "r²SCAN+rVV10 single point, 4 runs (28 atoms, spin-polarised): from 77 s (120 k-points) to 7.4 min (160 k-points) on 16 vCPUs (Intel Xeon), summing to 14 min.", "r²SCAN+rVV10 single point with band energies, 3 runs (28 atoms, 120 k-points, spin-polarised): from 57 s (bands at 10 k-points) to 5.3 min (bands at 67 k-points) on 16 vCPUs (Intel Xeon), summing to 8.6 min.", "r²SCAN+rVV10 single point with band energies (28 atoms, 20 k-points, bands at 12 k-points, spin-polarised): 2.4 min on 4 vCPUs (Intel Xeon).", "r²SCAN+rVV10+SOC single point with band energies (28 atoms, 20 k-points, bands at 12 k-points): 11 min on 16 vCPUs (Intel Xeon).", "Together these used 13 vCPU-hours."]}}